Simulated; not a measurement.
{"formula": "Sr2FeNbO6", "space_group": "Fm-3m", "property": "surface energy and band edges", "of": {"face": "(1 0 0)", "terminations": ["FeNbO4, with Sr2O2 at 1.99 Å beneath it as cut", "Sr2O2, with FeNbO4 at 1.99 Å beneath it as cut"]}, "method": {"name": "r²SCAN+U (U = 2.5 eV on Fe) on a slab, with HSE06 for the band edges that are marked so", "program": "dft", "known_error": "Magnets with a gap are untested, and on ten faces of other crystals ionisation energies were on average 0.8 eV too low in r²SCAN and 0.4 eV off in HSE06, and up to 1.7 and 1.1 too low. No slab in those tests had a U."}, "notes": ["The slab was started in the crystal's magnetic order, and no other was tried at the face.", "The band edges are the crystal's own, and leave out the face's states in the gap, which either side may hold.", "The moments are sizes, for each element's outermost atoms, however deep those lie. Each is within a sphere whose radius is about 0.4 of its atom's shortest bond, so a change in that bond at the face changes the value by that alone.", "The cut breaks 25.3 Sr–O (2.81 Å), 3.2 Fe–O (2.00 Å) and 3.2 Nb–O (1.98 Å) bonds per nm², for the two new faces together.", "The slab's two sides differ, so its energy and stress are their means, and any pair of numbers is in the order of the terminations.", "With a U, the d or f electrons at a face may have several states, and no other was sought.", "The slab is bare and stoichiometric. A learned potential (PET-OMat) chose its cut and starting positions, from which r²SCAN+U relaxed it, with its middle held. A reconstruction may have been missed.", "The remaining notes are on the crystal's structure and ground state.", "The crystal lies 7 meV per atom above another structure of this formula, one from OQMD in space group I4/m.", "In our tests on oxides, the gap in r²SCAN with a U missed measured ones by 0.5 eV on average, and was about as often too wide as too narrow.", "r²SCAN+U can choose the wrong magnetic order, or give one to a crystal that really has none."], "values": {"mean_surface_energy_J_per_m2": 1.23, "ionisation_energy_eV": [6.23, 4.27], "electron_affinity_eV": [3.64, 1.69], "ionisation_energy_hse06_eV": [6.87, 4.93], "electron_affinity_hse06_eV": [3.37, 1.43], "filled_surface_states_above_valence_top_eV": 0.64, "mean_tensile_surface_stress_averaged_over_directions_N_per_m": 2.0, "outer_atoms_move_out_from_slab_middle_A": [{"O": -0.04, "Nb": -0.12, "Fe": -0.08}, {"O": 0.02, "Sr": -0.23}], "moment_within_spheres_of_topmost_atoms_μB": [{"Fe": 3.89}, {"Fe": 3.92}], "their_moment_within_spheres_in_the_crystal_μB": [{"Fe": 4.01}, {"Fe": 4.01}]}, "structure": {"cell": {"a": 7.959}, "sites": [["Sr", "8c", 0.25, 0.25, 0.25], ["Fe", "4a", 0, 0, 0], ["Nb", "4b", 0.5, 0.5, 0.5], ["O", "24e", 0.2518, 0, 0]], "relaxed_in": "r²SCAN+U (U = 2.5 eV on Fe)", "starting_structure": "a calculated one from the Materials Project", "slab": {"atoms": 100, "thickness_A": 19.9, "surface_cell": {"a": 5.63, "b": 11.26, "gamma": 90.0}}}, "ground_state": {"method": "r²SCAN+U", "program": "dft", "energy_above_hull_meV_per_atom": 7, "magnetic_order": "antiferromagnetic"}, "run_times": {"this_property": ["The learned potential PET-OMat, first guess at the structure, which DFT may not use (20 atoms): 11 s on 4 vCPUs (AMD EPYC).", "The learned potential PET-OMat, screening and relaxations of candidate slabs, 4 runs: from 2.3 min (at most 96 atoms, 1 face) to 4.1 min (at most 96 atoms, 5 faces) on 16 vCPUs, summing to 12 min.", "r²SCAN+U single point, 11 runs (spin-polarised): from 18 s (40 atoms, 36 k-points) to 1.8 min (100 atoms, 8 k-points, cell with vacuum) on 16 vCPUs, summing to 12 min.", "r²SCAN+U single point, 2 runs (20 atoms, spin-polarised): 24 s (56 k-points) and 28 s (81 k-points) on 4 vCPUs (AMD EPYC).", "r²SCAN+U relaxation in a fixed cell, 6 runs (spin-polarised, cell with vacuum): from 63 s (80 atoms, 4 k-points, 6 steps) to 5.3 min (120 atoms, 4 k-points, 8 steps) on 16 vCPUs, summing to 13 min.", "r²SCAN+U single point with band energies, 3 runs (spin-polarised, cell with vacuum): from 2.7 min (120 atoms, 9 k-points, bands at 14 k-points) to 3.9 min (120 atoms, 12 k-points, bands at 18 k-points) on 16 vCPUs (AMD EPYC), summing to 10 min.", "r²SCAN+U single point with band energies (20 atoms, 32 k-points, bands at 1 k-point, spin-polarised): 22 s on 4 vCPUs (Intel Xeon).", "HSE06 single point with band energies (20 atoms, 32 k-points, bands at 1 k-point, spin-polarised): 32 s on 16 vCPUs (AMD EPYC).", "HSE06 single point, 3 runs (spin-polarised, cell with vacuum): from 3.2 min (60 atoms, 6 k-points) to 5.9 min (80 atoms, 6 k-points) on 16 vCPUs (AMD EPYC), summing to 13 min.", "Together these used 16 vCPU-hours.", "These runs were for 3 cuts of its faces together."]}}